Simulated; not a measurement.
{"formula": "Bi3SnS6", "space_group": "P2_1/m", "property": "Mössbauer parameters", "of": {"nucleus": "119Sn"}, "method": {"name": "r²SCAN+rVV10", "program": "dft", "known_error": "In our tests its isomer shifts missed 27 measured ones by 0.12 mm/s on average, and its splittings were typically a quarter off, and too large for tin(II)."}, "notes": ["The parameters are for atoms at rest. Velocities are for the γ ray of 23.87 keV. The splitting has the sign of eQVzz, for the excited level's tabulated quadrupole moment Q of −132 mb (Stone, IAEA, INDC(NDS)-0833, 2021).", "The isomer shift is against CaSnO₃ or SnO₂, from the density at the nucleus by a straight line that is fitted to the measured shifts of 27 sites. How well it ranks similar crystals hasn't been tested.", "Spin–orbit coupling is left out, which can move the gradients at and beside Bi and Sn. In our tests it moved some heavy elements' by next to nothing, and Bi's in Bi₂Se₃ by over half."], "caution": "The crystal's structure or ground state is in some doubt; see the notes after the results.", "structure": {"cell": {"a": 11.689, "b": 3.894, "c": 11.864, "beta": 107.56}, "sites": [["Bi", "2e", 0.0333, 0.25, 0.3304], ["Bi", "2e", 0.4266, 0.25, 0.8418], ["Bi", "2e", 0.6592, 0.25, 0.5696], ["Sn", "2e", 0.8065, 0.25, 0.0245], ["S", "2e", 0.0433, 0.25, 0.89], ["S", "2e", 0.2286, 0.25, 0.2648], ["S", "2e", 0.3822, 0.25, 0.0594], ["S", "2e", 0.4339, 0.25, 0.6072], ["S", "2e", 0.7432, 0.25, 0.2143], ["S", "2e", 0.877, 0.25, 0.5135]], "relaxed_in": "r²SCAN+rVV10", "starting_structure": "a calculated one from the Alexandria database"}, "values": {"sites": {"Sn": {"isomer_shift_mm_per_s": 2.59, "quadrupole_splitting_mm_per_s": -0.28, "Vzz_1e21_V_per_m2": 3.28, "asymmetry": 0.45, "Vzz_axis": "along a"}}}, "ground_state": {"method": "r²SCAN+rVV10", "program": "dft", "energy_above_hull_meV_per_atom": 103, "magnetic_order": "none"}, "notes_on_the_results": {"notes": ["By Löwdin's projections, Sn's valence shell holds 1.58 s and 1.81 p electrons, of which the p orbital along the axis of Vzz holds 0.58 electrons, and the two across it 0.61 each on average. These counts move charge from anions to cations, so they compare only between sites with like neighbours, and to about 0.03 electron. In our tests an imbalance of under 0.2 electron followed the gradient poorly. In a few test crystals an s electron was worth about +3.6 mm/s of shift, and a p electron −0.4.", "The remaining notes are on the crystal's structure and ground state.", "In the search of magnetic orders, one start lost its moments as it relaxed, and ended about 19 meV per atom below the ground state that is given, in another structure. So the crystal has a lower form."]}, "run_times": {"this_property": ["r²SCAN+rVV10 single point with electric field gradients, 2 runs (20 atoms): 45 s (384 k-points) and 49 s (192 k-points) on 16 vCPUs.", "r²SCAN+rVV10 single point (20 atoms, 192 k-points): 39 s on 16 vCPUs (AMD EPYC).", "Together these used 35 vCPU-minutes."]}}